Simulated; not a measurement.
{"formula": "TaMoRhPt", "space_group": "Pmmm", "property": "relaxed structure and formation energy", "method": {"name": "r²SCAN", "program": "dft", "known_error": "On alloys and other crystals with few anions or none in our tests, it missed measured formation enthalpies by 0.05 eV per atom and volumes by 1.5% on average. Its competing phases and elements may have used any of our builds. Put on one zero, their energies agreed within 0.13 meV per atom in nine of ten, but about one magnetic run in fifty ended in another state."}, "notes": ["A learned potential took the relaxation's first steps, and DFT finished it. No distortion of lower symmetry was looked for, except any that an order of spins or orbitals brings, so the crystal may be unstable against one.", "The values with spin–orbit coupling rest on a further run, with no atom moved. All the others leave it out.", "The hull is built from a list of measured and predicted phases of these elements, in the same method. Most of those were relaxed by a learned potential and then loosely by DFT, which in a few left the potential's cell as it was.", "In our tests the cohesive energies of 22 transition metals missed by 0.4 eV per atom on average, and a compound carries its elements' errors in proportion.", "The states at the Fermi level are averaged over about 0.1 eV.", "The formation energy is relative to bcc Ta, bcc Mo, fcc Rh and fcc Pt.", "Our list of phases has no other structure of this formula, so none was compared."], "structure": {"cell": {"a": 3.911, "b": 3.918, "c": 3.993}, "sites": [["Ta", "1a", 0, 0, 0], ["Mo", "1f", 0.5, 0.5, 0], ["Rh", "1d", 0.5, 0, 0.5], ["Pt", "1g", 0, 0.5, 0.5]], "relaxed_in": "r²SCAN", "before_relaxation": {"source": "a calculated one from the Alexandria database", "space_group": "Pmmm", "cell": {"a": 3.936, "b": 3.945, "c": 4.021}, "sites": [["Ta", "1a", 0, 0, 0], ["Mo", "1f", 0.5, 0.5, 0], ["Rh", "1d", 0.5, 0, 0.5], ["Pt", "1g", 0, 0.5, 0.5]]}}, "values": {"formation_energy_eV_per_atom": -0.5, "energy_above_hull_meV_per_atom": 50, "cohesive_energy_eV_per_atom": 6.68, "band_gap_eV": 0.0, "states_at_fermi_level_per_eV_per_atom": 0.44, "unenhanced_sommerfeld_coefficient_mJ_per_K2_per_mol_of_atoms": 1.05, "density_g_per_cm3": 15.6, "volume_Å3_per_atom": 15.3, "magnetic_order": "none", "formation_energy_with_spin_orbit_eV_per_atom": -0.501, "band_gap_with_spin_orbit_eV": 0.0, "states_at_fermi_level_with_spin_orbit_per_eV_per_atom": 0.45, "dimensions_of_bonding": 3, "is_polar": false, "nearest_neighbours_Å": {"Rh–Pt": 2.77, "Ta–Mo": 2.77}, "neighbours": {"Ta": "4 Mo at 2.77 Å, 4 Rh at 2.79 Å and 4 Pt at 2.80 Å [cuboctahedron]", "Mo": "4 Ta at 2.77 Å, 4 Pt at 2.79 Å and 4 Rh at 2.80 Å [cuboctahedron]", "Rh": "4 Pt at 2.77 Å, 4 Ta at 2.79 Å and 4 Mo at 2.80 Å [cuboctahedron]", "Pt": "4 Rh at 2.77 Å, 4 Mo at 2.79 Å and 4 Ta at 2.80 Å [cuboctahedron]"}, "shortest_distances_of_other_pairs_Å": {"Ta–Ta": 3.91, "Mo–Mo": 3.91, "Rh–Rh": 3.91, "Pt–Pt": 3.91}, "lowest_mixture_of_other_formulas": [{"formula": "Ta2Rh5Pt", "space_group": "Pbam", "share_of_atoms": 0.4, "formation_energy_eV_per_atom": -0.692, "structure_is_by_analogy": true}, {"formula": "TaPt2", "space_group": "Cmcm", "share_of_atoms": 0.3, "formation_energy_eV_per_atom": -0.817, "structure_is_from": "the Materials Project"}, {"formula": "Ta3Mo17", "space_group": "C2/m", "share_of_atoms": 0.2, "formation_energy_eV_per_atom": -0.086, "structure_is_from": "our own calculations"}, {"formula": "TaMo4", "space_group": "I4/mmm", "share_of_atoms": 0.1, "formation_energy_eV_per_atom": -0.115, "structure_is_from": "Alexandria"}], "energy_above_that_mixture_meV_per_atom": 50}, "notes_on_the_results": {"notes": ["No lower state came from starting with parallel or opposed spins."]}, "run_times": {"relaxation_and_ground_state": ["The learned potential PET-MAD, first guess at the structure, which DFT may not use (4 atoms): 12 s on 4 vCPUs (AMD EPYC).", "r²SCAN single point, 11 runs: from 6 s (4 atoms, 500 k-points, spin-polarised, light settings) to 39 s (8 atoms, 7×7×7 k-mesh, spin-polarised, light settings) on 4 vCPUs, summing to 2.5 min.", "r²SCAN relaxation (4 atoms, 588 k-points, 5 steps): 14 s on 4 vCPUs (Intel Xeon).", "r²SCAN relaxation (4 atoms, 3,456 k-points, 6 steps): 17 s on 16 vCPUs (AMD EPYC).", "r²SCAN single point with band energies (4 atoms, 686 k-points, bands at 530 k-points): 15 s on 4 vCPUs (AMD EPYC).", "r²SCAN single point with density of states (4 atoms, 2,304 k-points): 19 s on 4 vCPUs (AMD EPYC).", "r²SCAN+SOC single point with density of states (4 atoms, 2,304 k-points): 20 s on 16 vCPUs (AMD EPYC).", "Together these used 24 vCPU-minutes."]}}